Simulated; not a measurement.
{"formula": "LaYCr2C3", "space_group": "Cm", "property": "altermagnetism and spin splitting", "method": {"name": "r²SCAN", "program": "dft", "known_error": "Its classing of a given order agreed with a second analysis for all 137 antiferromagnets in our tests, so it is as sure as the calculated order and structure."}, "notes": ["The remaining notes are on the crystal's structure and ground state.", "r²SCAN puts the magnetic metals Cr, Fe and Co too low in energy beside many of their compounds, so one that has been made can seem unstable, most of all where that element is among its competing phases.", "r²SCAN can give a metal moments that are too large, or that the real one lacks, and can choose the wrong order."], "values": {"is_altermagnet": false, "largest_spin_moment_within_a_sphere_μB": 0.99}, "structure": {"cell": {"a": 10.449, "b": 3.482, "c": 5.735, "beta": 104.68}, "sites": [["La", "2a", 0, 0, 0], ["Y", "2a", 0.2042, 0, 0.6394], ["Cr", "2a", 0.443, 0, 0.4301], ["Cr", "2a", 0.7591, 0, 0.2276], ["C", "2a", 0.3035, 0, 0.1081], ["C", "2a", 0.6038, 0, 0.338], ["C", "2a", 0.8899, 0, 0.5397]], "relaxed_in": "r²SCAN", "starting_structure": "a calculated one from the Open Quantum Materials Database"}, "ground_state": {"method": "r²SCAN", "program": "dft", "energy_above_hull_meV_per_atom": 43, "magnetic_order": "antiferromagnetic"}, "notes_on_the_results": {"notes": ["In the calculated order, spins are opposed in all of the Cr1–Cr2 pairs at 2.63 Å and in none of the Cr1–Cr1 pairs at 3.48 Å. An element's sites are numbered as they come in the structure. The real crystal's pattern can be another.", "It isn't an altermagnet, since a translation takes one spin's atoms to the other's, which makes the two spins' bands the same at every k-point. None of the orders that were searched is one."]}}